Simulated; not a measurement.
{"formula": "Y2CuAg", "space_group": "P4/mmm", "property": "electric field gradients and quadrupole couplings", "method": {"name": "r²SCAN", "program": "dft", "known_error": "In our tests on 74 crystals, 83 quadrupole couplings of various elements lay typically 10% from the measured ones, and within 25% four times in five, though small ones can be far off."}, "notes": ["The gradients are for atoms at rest. Vzz is the tensor's principal value of largest size. A coupling is the size of eQVzz/h, for the isotope's tabulated quadrupole moment Q (Stone, IAEA, INDC(NDS)-0833, 2021)."], "caution": "Some of these results are doubtful; see the notes after them.", "values": {"sites": {"Y": {"Vzz_1e21_V_per_m2": 0.6, "asymmetry": 0.94}, "Cu": {"Vzz_1e21_V_per_m2": -0.17, "asymmetry": 0.0, "Vzz_axis": "along c", "isotope": "63Cu", "quadrupole_coupling_size_MHz": 0.91, "highest_NQR_line_MHz": 0.455}, "Ag": {"Vzz_1e21_V_per_m2": 0.36, "asymmetry": 0.0}}}, "structure": {"cell": {"a": 5.02, "c": 3.554}, "sites": [["Y", "2e", 0, 0.5, 0.5], ["Cu", "1a", 0, 0, 0], ["Ag", "1c", 0.5, 0.5, 0]], "relaxed_in": "r²SCAN", "starting_structure": "a calculated one from the Alexandria database"}, "ground_state": {"method": "r²SCAN", "program": "dft", "energy_above_hull_meV_per_atom": 29, "magnetic_order": "none"}, "notes_on_the_results": {"notes": ["By Löwdin's projections, Cu's d orbitals hold 9.71 electrons, and dxy + dx²−y² − (dxz + dyz)/2 − dz² is 0.00, with z along the axis of Vzz. These counts move charge from anions to cations, so they compare only between sites with like neighbours, and to about 0.03 electron. A positive imbalance makes Vzz more positive, but uneven p orbitals, which aren't counted, often outweigh it.", "At Y and Ag, a coarser mesh of k-points may change the gradient by up to a quarter, or by 0.04 × 10²¹ V/m² where it is small.", "Where the asymmetry is near 1, Vzz's sign and axis say little.", "The remaining notes are on the crystal's structure and ground state.", "Another structure of this formula, one built by analogy with a form of Tb₂CuAg, in space group P4/mmm too but with its atoms arranged differently, lies 18 meV per atom below the crystal."]}, "run_times": {"this_property": ["r²SCAN single point with electric field gradients (4 atoms, 10,648 k-points): 16 s on 16 vCPUs (AMD EPYC).", "r²SCAN single point with electric field gradients (4 atoms, 4,096 k-points): 40 s on 4 vCPUs (Intel Xeon).", "r²SCAN single point (4 atoms, 2,420 k-points): 30 s on 4 vCPUs (Intel Xeon).", "Together these used 8.9 vCPU-minutes."]}}